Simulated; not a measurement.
{"formula": "AgAuCr2Se4", "space_group": "P-6m2", "property": "dielectric response", "method": {"name": "r²SCAN finite displacements for the vibrations and the Born charges, by forces and Berry phases, and PBEsol+U (U = 2.8 eV on Cr) perturbation theory for the electronic permittivity, at 0 K, in its magnetic order", "program": "dft", "known_error": "In our tests on magnetic insulators, nearly all with a U, PBEsol's electronic permittivity on its own structures was typically 17% above the measured one (17 crystals, whose mean errors ran from 5 to 40%), and in CrN, where it stood in as it does here, both permittivities were about 35% above those of one measured film."}, "notes": ["The indices and the reflectance, at normal incidence, hold well below the gap and above the vibrations, and the polarisability is by Clausius and Mossotti's relation. A single permittivity is a mean over directions, and the single index and the reflectance follow from the mean electronic permittivity. The principal indices are listed lowest first, and the birefringence is their spread.", "Tensors have x along a and y in the plane of a and b, and a Born tensor is that of the atom at its site's listed position, with a row for each direction of the field. An element's sites are numbered in the structure's order.", "The listed frequencies are harmonic, at Γ and transverse, with each degenerate set given once. Stability away from Γ wasn't calculated.", "The static permittivity is for a cell that keeps its shape, so it leaves out any part from a piezoelectric strain.", "The values leave out spin–orbit coupling.", "The remaining notes are on the crystal's structure and ground state.", "With spin–orbit coupling a gap in r²SCAN is usually too narrow, so it needn't be nearer the real one than the gap without.", "r²SCAN can choose the wrong magnetic order, or give one to a crystal that really has none."], "caution": "Some of these results are doubtful; see the notes after them.", "structure": {"cell": {"a": 3.72, "c": 15.119}, "sites": [["Ag", "1a", 0, 0, 0], ["Au", "1d", "1/3", "2/3", 0.5], ["Cr", "2i", "2/3", "1/3", 0.2526], ["Se", "2g", 0, 0, 0.1638], ["Se", "2h", "1/3", "2/3", 0.3403]], "relaxed_in": "r²SCAN", "starting_structure": "a calculated one from the Open Quantum Materials Database"}, "values": {"static_permittivity": 12.4, "electronic_permittivity": 11.4, "ionic_permittivity": 0.99, "refractive_index": 3.38, "principal_refractive_indices": [3.368, 3.368, 3.406], "birefringence": 0.037, "reflectance_below_the_gap": 0.295, "electronic_polarisability_Å3_per_formula_unit": 33.6, "static_permittivity_tensor": [[12.7, 0, 0], [0, 12.7, 0], [0, 0, 11.9]], "electronic_permittivity_tensor": [[11.3, 0, 0], [0, 11.3, 0], [0, 0, 11.6]], "born_charges_e": [{"site": "Ag", "mean": 0.63, "tensor": [[0.2, 0, 0], [0, 0.2, 0], [0, 0, 1.48]]}, {"site": "Au", "mean": 0.03, "tensor": [[-0.37, 0, 0], [0, -0.37, 0], [0, 0, 0.83]]}, {"site": "Cr", "mean": 1.87, "tensor": [[2.51, 0, 0], [0, 2.51, 0], [0, 0, 0.59]]}, {"site": "Se1", "mean": -1.31, "tensor": [[-1.43, 0, 0], [0, -1.43, 0], [0, 0, -1.07]]}, {"site": "Se2", "mean": -0.89, "tensor": [[-1.0, 0, 0], [0, -1.0, 0], [0, 0, -0.67]]}], "infrared_active_frequencies_cm-1": [44, 60, 112, 155, 205, 267, 275, 307], "permittivity_that_each_adds": [0.03, 0.08, 0.0, 0.04, 0.03, 0.01, 0.75, 0.05], "other_optical_frequencies_cm-1": [16, 142, 149, 244, 273, 302], "highest_polar_longitudinal_frequency_cm-1": 309}, "ground_state": {"method": "r²SCAN", "program": "dft", "energy_above_hull_meV_per_atom": 10, "magnetic_order": "antiferromagnetic"}, "notes_on_the_results": {"notes": ["Perturbation theory here doesn't take r²SCAN with spin, so the electronic permittivity is PBEsol+U's, on the same structure. HSE06 gave no electronic permittivity. The response to a field didn't converge with the k-points of our usual mesh, and no finer one was run. So PBEsol stood in for HSE06, with a U of 2.8 eV on Cr. In our tests PBEsol+U's value was 8 to 34% above HSE06's in seven magnets, and 81% in one with a narrow gap, so it doesn't compare well with another crystal's in HSE06.", "Of the 0.99 that the ions add to the mean permittivity, 0.75 comes from the vibration at 275 cm⁻¹ (kinetic energy 73% Cr and 27% Se). The polar vibrations' mean frequency, weighted by what each adds and taken over inverse squares, is 167 cm⁻¹. That leaves out those under 60 cm⁻¹, which together add only 0.03.", "The lowest optical vibration's kinetic energy is 74% Se and 26% Cr, and the highest one's 54% Cr and 41% Se.", "The lowest frequency is too near zero to tell whether the crystal would distort, since for such a vibration a real one under 20 cm⁻¹ can't be told from an imaginary one.", "With so narrow a gap the electronic permittivity can be far off.", "For comparison, the crystal was relaxed again and calculated wholly in PBEsol, with a U of 2.8 eV on Cr. Its volume there is 1.2% smaller. Its gap on the k-mesh is then 0.31 eV. That gives a mean electronic permittivity of 11.29 and a static one of 11.9, with the lowest vibration at 16 cm⁻¹. That relaxation, and any run in PBEsol with phonons or Berry phases, count in this record's times, but not in its values.", "A separate calculation in HSE06, on the structure that is given, and free to go on to a finer k-mesh, gave a mean electronic permittivity of 8.49.", "The remaining notes are on the crystal's structure and ground state.", "Without a U, the gap in r²SCAN of a compound with moments on an open d shell can be several times too narrow."]}, "run_times": {"this_property": ["r²SCAN finite-difference Γ-point phonons with their ground state (8 atoms, 162 k-points, spin-polarised): 2.5 min on 16 vCPUs (Intel Xeon).", "r²SCAN single point with Berry-phase polarisation, 3 runs (8 atoms, 300 k-points, spin-polarised): 33 to 36 s each on 4 vCPUs (Intel Xeon), summing to 1.7 min.", "r²SCAN single point with Berry-phase polarisation, 8 runs (8 atoms, 300 k-points, spin-polarised): 19 to 47 s each on 16 vCPUs (Intel Xeon), summing to 4.1 min.", "HSE06 single point (8 atoms, 72 k-points, spin-polarised): 49 s on 16 vCPUs (Intel Xeon).", "HSE06 DFPT permittivity and Born charges with their ground state (8 atoms, 72 k-points, spin-polarised): 9.4 min on 32 vCPUs (Intel Xeon).", "PBEsol+U single point, 17 runs (8 atoms, spin-polarised): from 6 s (50 k-points, light settings) to 29 s (400 k-points) on 4 vCPUs, summing to 4.3 min.", "PBEsol+U search for the lowest filling of the orbitals, 3 runs (8 atoms, 16 k-points, spin-polarised, light settings): 5 to 7 s each on 4 vCPUs, summing to 18 s.", "PBEsol+U single point with band energies, 2 runs (8 atoms, 300 k-points, bands at 96 k-points, spin-polarised): 13 to 17 s each on 16 vCPUs.", "PBEsol+U single point with band energies, 4 runs (8 atoms, 300 k-points, spin-polarised): from 26 s (bands at 30 k-points) to 38 s (bands at 63 k-points) on 4 vCPUs, summing to 2.2 min.", "PBEsol+U DFPT permittivity and Born charges with their ground state (8 atoms, 162 k-points, 432-point k-mesh for the density and further k-points of its own for the field's response, spin-polarised): 3.7 min on 16 vCPUs (Intel Xeon).", "PBEsol+U relaxation (8 atoms, 128 k-points, spin-polarised, 5 steps): 26 s on 4 vCPUs (AMD EPYC).", "PBEsol+U DFPT Γ-point phonons, permittivity and Born charges with their ground state (8 atoms, 243 k-points, further k-points of its own for the field's response, spin-polarised): 2.2 min on 16 vCPUs (Intel Xeon).", "Together these used 9.3 vCPU-hours."]}}